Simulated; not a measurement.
{"kind": "the pinning of a ferroelectric domain wall by a point defect", "material": "ZrO₂", "phase": "the polar orthorhombic phase (Pca2₁), with its long axis a, its polar and spacer layers of oxygen stacked along b, and its polar axis c. Its non-polar parent is taken as the cubic fluorite", "condition": "on its own relaxed lattice", "wall": "180° wall on (010), with the tetragonal pattern reversed and the polar layers in register, which is locally Pbca", "domains": "B is A under the operation (a,b,−c) about a cation's site of the cubic fluorite. The tetragonal pattern is the oxygen columns' alternating shift along a.", "route": "As the wall moves, the threefold oxygens pass through the cations' plane, into the next tetrahedron along c. A layer that is half switched shears towards the monoclinic phase, and isn't counted as a form of this wall.", "defect": "Ga in place of Zr, with a charge of −1", "site": "at (0, 0, 0) of the non-polar parent's cell", "method": "Plane-wave PAW DFT at 0 K, with no applied field and no zero-point energy, in our DFT code, whose builds are named with the runs below. The main method is r²SCAN+rVV10, on whose forces the structures were relaxed. The periodic cell has 168 sites and two walls, and is 35 Å long. Its vectors are held at the clean cell's, midway through a step. The defect repeats every 7.3 Å along the wall, one to 54 Å², and every energy is for that area. A uniform background balances its charge, with no correction. Its images make a charged sheet, whose field can attract a wall that is more polarisable than a domain. One wall was put at 4 places, 5.1 Å apart. At each, the defect began on its own site, wherever the switching had carried that, and its diffusion wasn't searched. Deep in a domain the defect lies 11.4 Å or more from either wall. Each time DFT relaxed it, the learned potential PET-MAD then relaxed 11 shaken copies, and DFT tried the lowest other forms that it found, and those from the wall's other places, if any. PET-MAD also relaxed up to 8 starts each time with one nearby oxygen moved by about 1 Å. DFT tried up to three low forms from those, and any like forms from the other places, short of a hop, which lowered none of the structures. A wall's stated distance leaves out any slide or lean of under a fifth of a step. At its lowest place, the host's moves and any empty site count from a clean cell whose wall lies only about there, which can shift them by 0.1 Å or more. A climbing elastic band joins each place to the next. It began on the clean wall's path, and on another too where PET-MAD found a lower one from other orders of the moving rows. The values in r²SCAN, PBEsol, LDA and HSE06 are single points on the main method's structures, stretched to each one's own lattice, which tend to agree better than separate relaxations would. Our DFT code's energies are on a shifted 2×2×1 k-mesh, at a cutoff of 540 eV (510 in HSE06). Its search for lower electronic states was on for each of those points, which were closed shells, without spin.", "numerical_checks": "For 55 cases in AlN, GaN and ZnO, a cell of 1.5 or 2 times the area, with longer columns, changed 54 bindings by 0.012 eV on average (7% of their mean size, and 0.15 eV at most, though some under 0.04 eV rose by half or more), and one by 0.22 eV, or 46% (GaN's N vacancy with a charge of +3, which took another form in the wider cell). But the barrier through the defect, less the clean wall's, fell in 46 of the 47 that have one, on average by about 100% of its mean size, and in nine enough to change its sign. For three defects in PbTiO₃, at 2.25 times the area, those two changes were 27% and 87%. For six at HfO₂'s Pbca wall, at twice the area, they were 7% and 104%, and for a charged vacancy the second changed sign. At another of HfO₂'s (010) walls three bindings fell by 8 to 38%, most for a charged vacancy that had held the wall partway through a step. So barriers, and such bindings, hold only for the cell that is named. Other walls of fluorites, and the niobates, hadn't been compared so. In 16 cases VASP's bindings on the same structures differed by 4% on average. Three times as many shaken copies changed none of 15 defects in AlN, HfO₂ and PbTiO₃ by over 1 meV, but shakes can miss a lower form altogether. Only fluorites can have had such starts, and the method says if they did. ", "series": ["The 180° wall on (010), with the tetragonal pattern reversed and the polar layers in register, which is locally Pbca, moving so that the threefold oxygens pass through the cations' plane, into the next tetrahedron along c, in ZrO₂, on its own relaxed lattice, with a defect at (0, 0, 0) of the non-polar parent's cell, in a supercell of 168 sites, changing the defect", "The 180° wall on (010), with the tetragonal pattern reversed and the polar layers in register, which is locally Pbca, moving so that the threefold oxygens pass through the cations' plane, into the next tetrahedron along c, with Ga in place of a cation, with a charge of −1, at (0, 0, 0) of the non-polar parent's cell, in a supercell of 168 sites, changing the crystal"], "lab_check": "No measured wall energy, barrier or binding energy was found for HfO₂ or ZrO₂, so these values are unchecked. Of the first twelve 180° walls calculated in Hf₀.₅Zr₀.₅O₂, the main method's lowest is the one that is locally Pbca, which is the one that has been imaged (PMC8814215). That is a weak test, since earlier calculations agree. A preprint's line scans find more La at two of HfO₂'s walls than in the domains (arXiv:2603.15041), and our mark, set beforehand, was that La paired with a vacancy binds by over 0.05 eV at more than half of the walls. It does so at four of the six that were calculated, one of them by only 0.07 eV, and the other two give no binding, since the vacancy hops. That too is weak, as it tests only a sign, and our rule for telling a hop was settled after those runs.", "frame": "The wall lies in the xy plane, with the domain A above it and B below, and a step moves it upwards, so that B grows. From the non-polar parent, A's cations are shifted against its anions towards +x, and B's towards −x, and at a 90° wall both towards +z as well. A row is a line of atoms along x.", "meanings": "The binding energy is how far the lowest of the wall's places lies below the defect deep in the domain that it prefers. It's about zero or negative for a defect that repels the wall. The highest climb is the largest rise from any place to a later one as the wall passes, where steps beyond those calculated are taken to have the clean barrier.", "binding_energy_eV": {"r²SCAN+rVV10": 0.001, "r²SCAN": 0.002, "PBEsol": 0.001, "LDA": 0.001, "HSE06": 0.002}, "energy_deep_in_B_less_that_deep_in_A_eV": {"r²SCAN+rVV10": 0.001, "r²SCAN": 0.001, "PBEsol": 0.0, "LDA": 0.0, "HSE06": 0.002}, "clean_wall's_barrier_eV": {"r²SCAN+rVV10": 0.656, "r²SCAN": 0.688, "PBEsol": 0.65, "LDA": 0.69, "HSE06": 0.768}, "barrier_of_the_step_through_the_defect_upwards_and_downwards_eV": {"r²SCAN+rVV10": [0.766, 0.595], "r²SCAN": [0.826, 0.624], "PBEsol": [0.751, 0.599], "LDA": [0.746, 0.619], "HSE06": [0.92, 0.701]}, "highest_climb_to_pass_the_defect_upwards_and_downwards_eV": {"r²SCAN+rVV10": [0.835, 0.833], "r²SCAN": [0.905, 0.902], "PBEsol": [0.814, 0.812], "LDA": [0.82, 0.819], "HSE06": [1.008, 1.004]}, "agreement": "Every method puts the defect's binding energy to the wall within 0.02 of zero. The methods include one that is about zero for the barrier of the step through the defect, as the mean of its two directions, less the clean wall's, and span 117% of the largest value. The methods agree on the sign of the highest climb to pass the defect, in the harder direction, less the clean wall's barrier, and span 46% of the largest value.", "as_the_wall_passes": {"states": ["defect deep in A", "wall 8.8 Å below the defect", "top of band 1", "wall 3.8 Å below the defect", "top of band 2", "wall 1.2 Å above the defect", "top of band 3", "wall 6.3 Å above the defect", "defect deep in B"], "energies_eV": {"r²SCAN+rVV10": [0.0, -0.001, 0.717, 0.006, 0.772, 0.178, 0.834, 0.013, 0.001], "r²SCAN": [0.0, -0.002, 0.754, 0.01, 0.836, 0.213, 0.904, 0.017, 0.001], "PBEsol": [0.0, -0.001, 0.707, 0.005, 0.756, 0.158, 0.813, 0.01, 0.0], "LDA": [0.0, -0.001, 0.745, 0.003, 0.749, 0.129, 0.819, 0.006, 0.0], "HSE06": [0.0, -0.002, 0.838, 0.011, 0.931, 0.231, 1.006, 0.018, 0.002]}}, "in_r²SCAN+rVV10": {"clean_wall_energy_mJ_per_m2": -23, "single_domain": {"lattice_Å": {"a": 5.271, "b": 5.06, "c": 5.083}, "change_of_polarisation_as_the_wall_passes_by_Berry_phases_µC_per_cm2": 132.8}, "deep_in_A": {"Ga in place of Zr": {"distances_to_the_nearest_counter_ions_Å": [1.94, 1.98, 2.02, 2.06, 2.12, 2.2, 2.68, 3.28], "Bader_charge": 2.01}, "furthest_move_of_a_host_atom": "O, by 0.25 Å"}, "deep_in_B": {"Ga in place of Zr": {"distances_to_the_nearest_counter_ions_Å": [1.94, 1.98, 2.02, 2.06, 2.13, 2.2, 2.68, 3.28], "Bader_charge": 2.01}, "furthest_move_of_a_host_atom": "O, by 0.25 Å"}, "at_the_lowest_of_the_wall's_places": {"Ga in place of Zr": {"distances_to_the_nearest_counter_ions_Å": [1.94, 1.98, 2.02, 2.06, 2.12, 2.2, 2.69, 3.28], "Bader_charge": 2.01}, "furthest_move_of_a_host_atom": "O, by 0.25 Å"}}, "from_the_last_filled_level_to_the_first_empty_one_on_the_k-mesh_deep_in_A_deep_in_B_and_at_the_lowest_place_eV": {"about": "The charged sheet bends the bands across this cell, which can narrow these by 1 eV or more, and in a squat cell its images can widen them. So they're neither the crystal's gap nor a lone defect's level.", "r²SCAN+rVV10": [4.07, 4.07, 4.07], "HSE06": [5.15, 5.15, 5.16], "with_the_walls_and_no_defect": {"r²SCAN+rVV10": 4.53, "HSE06": 5.66}}, "structure_in_r²SCAN+rVV10": {"about": "The atoms within 3.9 Å of the defect at the lowest of the wall's places, in Å from it.", "atoms": ["Ga 0.000 0.000 0.000", "O 0.797 -0.951 -1.488", "O -1.712 0.421 -0.905", "O -0.998 -1.426 1.025", "O 0.808 1.661 -0.906", "O 1.359 0.858 1.381", "O -1.149 1.171 1.471", "O 1.536 -1.826 1.232", "Zr -2.392 2.204 0.115", "O -1.772 -2.226 -1.635", "Zr -2.320 -0.437 2.401", "Zr 2.661 2.163 0.090", "Zr 0.168 2.504 2.427", "O 3.423 0.433 -0.907", "Zr -2.435 -0.415 -2.578", "Zr 2.656 -0.441 2.407", "Zr 0.105 2.537 -2.573", "Zr 2.607 -0.418 -2.534", "Zr 0.166 -2.749 2.422", "Zr 0.093 -2.704 -2.520", "O 0.877 -0.993 3.495", "O 0.843 -3.606 -0.880", "O -1.725 3.075 -1.609"]}, "run_times": ["r²SCAN+rVV10 relaxation of the unit cell in our DFT code, with starts or steps proposed by the learned potential PET-MAD, and its Berry phases (12 atoms): 42 s on 8 vCPUs (AMD EPYC).", "r²SCAN+rVV10 relaxations and elastic bands of a clean wall in our DFT code, with starts or steps proposed by the learned potential PET-MAD and a rough term for long-range fields (84 atoms): 971 s on 16 vCPUs (AMD EPYC).", "r²SCAN+rVV10 single points in our DFT code, with a search for lower electronic states, 3 runs (84 to 168 atoms): 196 to 1,172 s each on 16 vCPUs (AMD EPYC).", "r²SCAN+rVV10 relaxations and elastic bands of the clean wall in the defect's cell, in our DFT code, with starts or steps proposed by the learned potential PET-MAD (168 atoms): 1,750 s on 16 vCPUs (AMD EPYC).", "r²SCAN+rVV10 relaxations of the defect with the wall at one place, in our DFT code, with starts or steps proposed by the learned potential PET-MAD, 6 runs (168 atoms): 175 to 420 s each on 16 vCPUs (AMD EPYC, Intel Xeon).", "r²SCAN+rVV10 relaxations in our DFT code, where the defect's forms at the wall's places differed, from each other's (168 atoms): 505 s on 16 vCPUs (Intel Xeon).", "a search by the learned potential PET-MAD for forms of the defect with one anion moved far, and r²SCAN+rVV10 relaxations in our DFT code of any low ones, 6 runs: 70 to 104 s each on 16 vCPUs (AMD EPYC, Intel Xeon).", "r²SCAN+rVV10 elastic bands of one step of the wall, in our DFT code, with starts or steps proposed by the learned potential PET-MAD, 3 runs (168 atoms): 921 to 1,213 s each on 16 vCPUs (AMD EPYC, Intel Xeon).", "r²SCAN relaxation of the unit cell in our DFT code, with starts or steps proposed by the learned potential PET-MAD, and its Berry phases (12 atoms): 49 s on 8 vCPUs (AMD EPYC).", "r²SCAN single points in our DFT code, with a search for lower electronic states, 2 runs (168 atoms): 416 to 975 s each on 16 vCPUs (AMD EPYC).", "PBEsol relaxation of the unit cell in our DFT code, with starts or steps proposed by the learned potential PET-MAD, and its Berry phases (12 atoms): 51 s on 8 vCPUs (AMD EPYC).", "PBEsol single points in our DFT code, with a search for lower electronic states, 2 runs (168 atoms): 216 to 237 s each on 16 vCPUs (AMD EPYC, Intel Xeon).", "LDA relaxation of the unit cell in our DFT code, with starts or steps proposed by the learned potential PET-MAD, and its Berry phases (12 atoms): 42 s on 8 vCPUs (AMD EPYC).", "LDA single points in our DFT code, with a search for lower electronic states, 2 runs (168 atoms): 222 to 327 s each on 16 vCPUs (AMD EPYC, Intel Xeon).", "HSE06 relaxation of the unit cell in our DFT code, with starts or steps proposed by the learned potential PET-MAD (12 atoms): 51 s on 8 vCPUs (AMD EPYC).", "HSE06 single points in our DFT code, with a search for lower electronic states, 2 runs (168 atoms): 2,705 to 5,643 s each on 16 vCPUs (AMD EPYC)."]}